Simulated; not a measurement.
{"subject": "Si with C on 1.56% of the Si sites (7.7×10²⁰ cm⁻³)", "series": ["Dopants on 1.56% of the Si sites of Si (7.7×10²⁰ cm⁻³)", "C in Si"], "host": {"name": "Si", "space_group": "Fd-3m", "conventional_vectors_ang": {"a": [5.444, 0.0, 0.0], "b": [0.0, 5.444, 0.0], "c": [0.0, 0.0, 5.444]}, "about": "Its lattice was relaxed beforehand in our DFT code, with r²SCAN.", "conduction_edge_at": "0.83 of the way from Γ to X", "valence_edge_at": "Γ"}, "cell": {"about": "One neutral dopant in a periodic cell with the undoped lattice, so the dopants form an ordered array, all of them substitutional, with no pairs, clusters or compensating defects. It doesn't show whether so much can be dissolved, or how much of it would be active in a real sample. In particular, one neutral dopant can't form a negative DX centre by taking another's electron.", "formula": "Si63C", "nearest_dopants_apart_ang": 10.9, "vectors_ang": [[10.889, 0.0, 0.0], [0.0, 10.889, 0.0], [0.0, 0.0, 10.889]]}, "structure": {"method": "r²SCAN in VASP 6.6.1 (our patched build), on a k-mesh of 3×3×3, through Γ, with our own optimiser. PBEsol first relaxed 6 starts with no symmetry in a cell of 64 atoms: the dopant on its site, with its neighbours moved out or in, with a bond broken in either of two ways, and shaken. r²SCAN then relaxed the lowest few there, each with the symmetry that it nearly had, and the best once more with no symmetry and a bond stretched. A form with less symmetry is taken only if it's lower by about 0.03 eV. In r²SCAN, a dopant whose valence differs from the replaced atom's began with a moment, and unless one is given lost it, or was lower without it. A hybrid's own relaxation, which wasn't run, might trap a carrier that this leaves free.", "site": "Si site, beside 4 Si", "point_group": "-43m", "keeps_the_site's_symmetry": true, "dopant's_move_ang": 0.0, "bonds_ang": ["Si 2.029", "Si 2.029", "Si 2.029", "Si 2.029"], "the_replaced_atom's_bonds_ang": ["Si 2.357", "Si 2.357", "Si 2.357", "Si 2.357"], "atoms_near_the_dopant_ang": ["C 0.000 0.000 0.000", "Si -1.171 -1.171 -1.171", "Si -1.171 1.171 1.171", "Si 1.171 -1.171 1.171", "Si 1.171 1.171 -1.171", "Si 0.006 2.660 2.660", "Si -0.005 2.660 -2.660", "Si -0.005 -2.660 2.660", "Si 0.006 -2.660 -2.660", "Si 2.660 0.006 2.660", "Si 2.660 -0.005 -2.660", "Si 2.660 2.660 0.006", "Si 2.660 -2.660 -0.005", "Si -2.660 -0.005 2.660", "Si -2.660 0.006 -2.660", "Si -2.660 2.660 -0.005", "Si -2.660 -2.660 0.006"]}, "lattice_strain": {"method": "r²SCAN in VASP 6.6.1 (our patched build): the doped cell's stress, less the undoped cell's and corrected for the plane waves' cutoff and the forces left on its atoms, over the host's stiffness. This is the strain that would free the cell, to first order, averaged over the dopant's orientations. It includes the free carriers' own effect. The bands below are at the undoped lattice, and the gap's further change is the undoped host's under this strain, in r²SCAN.", "known_error": "Against measured lattices, for 17 dopants in Si, Ge, diamond, GaAs, GaSb and two oxides, the median error in the strain over the dopants' density was 0.25 Å³, or 9%, with every sign right, which passed our check. In those oxides, Nb's in SrTiO₃ was 1% too large, and Sn's in In₂O₃ 37% too small. It has no layered host.", "mean_linear_strain_percent": -0.622, "linear_strain_over_the_dopants'_density_ang3": -8.02, "gap's_further_change_eV": -0.032}, "bands": {"method": "Each method is a self-consistent run in VASP 6.6.1 (our patched build) on the structure above, with a Gaussian smearing of 0.08 eV and no spin–orbit coupling. Our own script unfolds its orbitals by projecting them on the host's Bloch states. A doped cell's band edge is where most of the weight of the host's edge state has gone, so the dopant's own states may lie in the gap beyond it. Where the dopant splits degenerate states, an edge or valley is the mean of those that fold onto one k-point of the cell. Changes are from the same cell with no dopant, and an edge's own shift is against the mean potential at the cores of the host's atoms beyond the dopant's neighbours. A share on an atom is that of the weight within all the atoms' spheres. Carriers count as free where over half of their orbital (or 35%, if that gives a whole number of them) lies on the host's few states nearest the edge, or nearly all on its nearest dozen, and the edge itself holds some. Two filled orbitals that share one such state evenly count as one. The plane waves reach 430 eV, with the PAW files C_GW and Si_GW. The array folds host states near the conduction edge onto each other, and the dopant's self-consistent potential mixes them. The scattering potential is the root-mean-square matrix element between those that first become nearly level, about 0.04 eV from the edge and 0.58 Å⁻¹ apart, times the cell's volume. Where a second band is nearly level at the same wavevector, the mean includes the element with it too, which may be zero by symmetry. In the Born approximation the rate of scattering between them goes as its square. It isn't a mobility, and says nothing of scattering between other states. It's left out where the dopant mixes them strongly with further levels.", "known_error": "For 11 isovalent dopants in tetrahedral hosts and In₂O₃, HSE06's change of gap, with the lattice free, always had the measured sign, and a median error of 0.02 eV, or 18% (15 to 34% in the meta-GGAs). It missed our check on the differences between one host's dopants. In our tests on F in ZnO and Al in Si, a cutoff of 620 eV with finer grids moved the meta-GGAs' change of gap, Fermi level and mass by at most 1%. For Al in 54 atoms of Si, a finer k-mesh moved HSE06's by 3%, 1% and under 1%. The array's shape matters. For 147 dopants in two shapes of cell, scaled to one concentration, r²SCAN's change of gap differed by a median of 0.012 eV (28% of it), and for one in ten by over 0.04 eV, or more than its own size.", "HSE06, a screened hybrid": {"k_mesh": "2×2×2, shifted off Γ", "spin": "It was run without spin.", "outcome": "It gives no free carriers.", "undoped_gap_eV": 1.142, "gap_change_eV": -0.002, "conduction_edge": {"shift_eV": 0.001, "weight_kept_percent": 94, "on_the_dopant_percent": 1.8}, "valence_edge": {"shift_eV": 0.003, "weight_kept_percent": 96, "on_the_dopant_percent": 1.4}, "gap_between_the_cell's_filled_and_empty_bands_at_the_k_points_run_eV": 1.14, "conduction_band_at_the_level_that_one_electron_for_each_dopant_would_reach": {"slope_over_the_undoped_band's": 0.96, "at_each_pair_of_k_points": [0.95, 0.94, 0.98, 0.96], "with_only_the_seven_nearest_put_down_to_the_array": 0.95, "with_the_array's_own_slowing": 0.94, "weight_kept_percent": 90, "on_the_dopant_percent": 2.3, "mostly_in_its_shell": "s", "on_the_replaced_atom_when_undoped_percent": 1.6}, "scattering_potential_for_electrons_eV_ang3": 25.0}, "r²SCAN, a meta-GGA": {"k_mesh": "6×6×6, shifted off Γ", "spin": "It was run without spin.", "outcome": "It gives no free carriers.", "undoped_gap_eV": 0.779, "gap_change_eV": -0.005, "conduction_edge": {"shift_eV": -0.003, "weight_kept_percent": 93, "on_the_dopant_percent": 2.1}, "valence_edge": {"shift_eV": 0.002, "weight_kept_percent": 96, "on_the_dopant_percent": 1.4}, "gap_between_the_cell's_filled_and_empty_bands_at_the_k_points_run_eV": 0.774, "conduction_band_at_the_level_that_one_electron_for_each_dopant_would_reach": {"slope_over_the_undoped_band's": 0.95, "at_each_pair_of_k_points": [0.93, 0.93, 0.97, 0.95], "with_only_the_seven_nearest_put_down_to_the_array": 0.94, "with_the_array's_own_slowing": 0.92, "weight_kept_percent": 88, "on_the_dopant_percent": 2.8, "mostly_in_its_shell": "s", "on_the_replaced_atom_when_undoped_percent": 1.6}, "scattering_potential_for_electrons_eV_ang3": 25.0}, "TASK, a meta-GGA made for band gaps": {"k_mesh": "6×6×6, shifted off Γ", "spin": "It was run without spin.", "outcome": "It gives no free carriers.", "undoped_gap_eV": 1.024, "gap_change_eV": -0.008, "conduction_edge": {"shift_eV": -0.008, "weight_kept_percent": 90, "on_the_dopant_percent": 2.4}, "valence_edge": {"shift_eV": 0.0, "weight_kept_percent": 96, "on_the_dopant_percent": 1.5}, "gap_between_the_cell's_filled_and_empty_bands_at_the_k_points_run_eV": 1.016, "conduction_band_at_the_level_that_one_electron_for_each_dopant_would_reach": {"slope_over_the_undoped_band's": 0.94, "at_each_pair_of_k_points": [0.92, 0.92, 0.97, 0.95], "with_only_the_seven_nearest_put_down_to_the_array": 0.94, "with_the_array's_own_slowing": 0.91, "weight_kept_percent": 85, "on_the_dopant_percent": 3.2, "mostly_in_its_shell": "s", "on_the_replaced_atom_when_undoped_percent": 1.6}, "scattering_potential_for_electrons_eV_ang3": 33.0}, "LAK, a meta-GGA made for gaps and bonding": {"k_mesh": "6×6×6, shifted off Γ", "spin": "It was run without spin.", "outcome": "It gives no free carriers.", "undoped_gap_eV": 1.137, "gap_change_eV": -0.008, "conduction_edge": {"shift_eV": -0.004, "weight_kept_percent": 92, "on_the_dopant_percent": 2.3}, "valence_edge": {"shift_eV": 0.004, "weight_kept_percent": 96, "on_the_dopant_percent": 1.3}, "gap_between_the_cell's_filled_and_empty_bands_at_the_k_points_run_eV": 1.129, "conduction_band_at_the_level_that_one_electron_for_each_dopant_would_reach": {"slope_over_the_undoped_band's": 0.94, "at_each_pair_of_k_points": [0.92, 0.92, 0.97, 0.95], "with_only_the_seven_nearest_put_down_to_the_array": 0.93, "with_the_array's_own_slowing": 0.91, "weight_kept_percent": 86, "on_the_dopant_percent": 3.1, "mostly_in_its_shell": "s", "on_the_replaced_atom_when_undoped_percent": 1.6}, "scattering_potential_for_electrons_eV_ang3": 24.0}, "agreement": "The methods agree on the number of free carriers. At the undoped lattice the gap changes by no more than 0.01 eV in HSE06, r²SCAN, TASK and LAK."}, "run_times": ["PBEsol relaxation of a doped cell in VASP, 6 runs (64 atoms): 235 to 425 s each on 8 vCPUs (AMD EPYC).", "r²SCAN relaxation of a doped cell in VASP (64 atoms): 669 s on 16 vCPUs (AMD EPYC).", "r²SCAN relaxation of a doped cell in VASP (64 atoms): 1,366 s on 32 vCPUs (AMD EPYC).", "r²SCAN stress of the doped cell in VASP (64 atoms): 1,949 s on 16 vCPUs (AMD EPYC).", "r²SCAN stress of the undoped cell in VASP (64 atoms): 900 s on 16 vCPUs (AMD EPYC).", "r²SCAN bands of the doped cell in VASP (64 atoms): 431 s on 32 vCPUs (AMD EPYC).", "r²SCAN bands of the undoped cell in VASP (64 atoms): 510 s on 32 vCPUs (AMD EPYC).", "TASK bands of the doped cell in VASP (64 atoms): 436 s on 32 vCPUs (AMD EPYC).", "TASK bands of the undoped cell in VASP (64 atoms): 406 s on 32 vCPUs (AMD EPYC).", "LAK bands of the doped cell in VASP (64 atoms): 595 s on 32 vCPUs (AMD EPYC).", "LAK bands of the undoped cell in VASP (64 atoms): 337 s on 32 vCPUs (Intel Xeon).", "HSE06 bands of the doped cell in VASP (64 atoms): 1,298 s on 32 vCPUs (AMD EPYC).", "HSE06 bands of the undoped cell in VASP (64 atoms): 2,776 s on 32 vCPUs (AMD EPYC)."]}